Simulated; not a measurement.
{"formula": "Ba2SbO2SBr", "space_group": "P2_1/m", "property": "Mössbauer parameters", "of": {"nucleus": "121Sb"}, "method": {"name": "r²SCAN+rVV10", "program": "dft", "known_error": "In our tests its isomer shifts missed 16 measured ones by 0.5 mm/s on average, and its quadrupole couplings missed 83 measured ones of various elements, three of them Sb's, by 10% in the median."}, "notes": ["The parameters are for atoms at rest. Velocities are for the γ ray of 37.13 keV. The coupling is eQVzz, for the ground level's tabulated quadrupole moment Q of −543 mb (Stone, IAEA, INDC(NDS)-0833, 2021).", "The isomer shift is against InSb, from the density at the nucleus by a straight line that is fitted to the measured shifts of 16 sites. In our tests that line put InSb itself at +0.47 mm/s, and not at zero. How well it ranks similar crystals hasn't been tested.", "Spin–orbit coupling is left out, which can move the gradients at and beside Sb. In our tests it moved some heavy elements' by next to nothing, and Bi's in Bi₂Se₃ by over half.", "The remaining notes are on the crystal's structure and ground state.", "The gap in r²SCAN+rVV10 is typically 20 to 30% too narrow, by our tests."], "values": {"sites": {"Sb": {"isomer_shift_mm_per_s": -1.01, "quadrupole_coupling_mm_per_s": 14.81, "Vzz_1e21_V_per_m2": -33.8, "asymmetry": 0.12, "Vzz_axis": "at 54° to its shortest bond (to O)"}}}, "structure": {"cell": {"a": 7.712, "b": 5.961, "c": 7.825, "beta": 92.65}, "sites": [["Ba", "2e", 0.0778, 0.25, 0.3276], ["Ba", "2e", 0.3224, 0.25, 0.8232], ["Sb", "2e", 0.6385, 0.25, 0.4753], ["O", "4f", 0.2016, 0.5103, 0.5769], ["S", "2e", 0.478, 0.25, 0.1995], ["Br", "2e", 0.8896, 0.25, 0.8948]], "relaxed_in": "r²SCAN+rVV10", "starting_structure": "a calculated one from the Open Quantum Materials Database"}, "ground_state": {"method": "r²SCAN+rVV10", "program": "dft", "energy_above_hull_meV_per_atom": 11, "magnetic_order": "none"}, "notes_on_the_results": {"notes": ["By Löwdin's projections, Sb's valence shell holds 1.54 s and 2.23 p electrons, of which the p orbital along the axis of Vzz holds 0.96 electrons, and the two across it 0.63 each on average. These counts move charge from anions to cations, so they compare only between sites with like neighbours, and to about 0.03 electron. In our tests such counts followed large changes of a gradient, but not always those of about 10%. In a few test crystals an s electron was worth about −19 mm/s of shift, and a p electron +1."]}, "run_times": {"this_property": ["r²SCAN+rVV10 single point with electric field gradients (14 atoms, 120 k-points): 14 s on 16 vCPUs (Intel Xeon).", "r²SCAN+rVV10 single point (14 atoms, 120 k-points): 8 s on 16 vCPUs (AMD EPYC).", "Together these used 5.9 vCPU-minutes."]}}